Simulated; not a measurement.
{"formula": "TlNpO(PO4)", "space_group": "C2/c", "property": "magnetic ground state among collinear orders", "method": {"name": "r²SCAN+U (U = 1 eV on Np)", "program": "dft", "known_error": "Our tests don't give its error for the magnetic order of a compound of Np or Pu, and it can choose the wrong order, or give one to a crystal that really has none."}, "notes": ["The moments are spins alone, and a site's is that within a sphere whose radius is about 0.4 of its atom's shortest bond.", "A label such as O1 counts that element's sites, in the structure's order.", "The values with spin–orbit coupling rest on a further run, with no atom moved and the spins started along c. All the others leave it out. A small change in an actinide's spin doesn't show that the coupling matters little.", "The moments on neptunium are the spins alone, without the orbital moment, which opposes the spin and is usually as large or larger. The real moments on neptunium, and their order, may be quite different, or they may vanish.", "With spin–orbit coupling a gap in r²SCAN+U is usually too narrow, so it needn't be nearer the real one than the gap without."], "caution": "Some of these results are doubtful; see the notes after them.", "values": {"magnetic_order": "ferromagnetic", "kind_of_order_is_decided_in_this_method": false, "net_moment_μB_per_formula_unit": 3.0, "magnetisation_T": 0.27, "site_moments_μB": {"Np": 2.52, "O1": -0.05}, "with_spin_orbit": {"sizes_of_spin_moments_μB": {"Np": 2.4}, "net_spin_moment_μB_per_formula_unit": 2.88}, "without_it_on_the_same_k_points": {"sizes_of_spin_moments_μB": {"Np": 2.52}, "net_spin_moment_μB_per_formula_unit": 3.0}, "list_of_orders": [{"order": "spins opposed in none of the Np–Np pairs at 3.97 Å, half at 6.12 Å and half at 6.35 Å", "energy_meV_per_magnetic_atom": 0.0}, {"order": "parallel spins", "energy_meV_per_magnetic_atom": 0}, {"order": "spins opposed in none of the Np–Np pairs at 3.97 Å, all at 6.12 Å and all at 6.35 Å", "energy_meV_per_magnetic_atom": 0.2}, {"order": "spins opposed in half of the Np–Np pairs at 3.97 Å, half at 6.12 Å and none at 6.35 Å", "energy_meV_per_magnetic_atom": 2.1}, {"order": "spins opposed in all of the Np–Np pairs at 3.97 Å, half at 6.12 Å and half at 6.35 Å", "energy_meV_per_magnetic_atom": 3.9}]}, "structure": {"cell": {"a": 7.329, "b": 9.809, "c": 7.943, "beta": 116.52}, "sites": [["Tl", "4e", 0, 0.334, 0.25], ["Np", "4a", 0, 0, 0], ["P", "4e", 0, 0.6897, 0.25], ["O", "4e", 0, 0.0711, 0.25], ["O", "8f", 0.0774, 0.218, 0.636], ["O", "8f", 0.1752, 0.402, 0.885]], "relaxed_in": "r²SCAN+U (U = 1 eV on Np)", "starting_structure": "a calculated one from the Alexandria database"}, "ground_state": {"method": "r²SCAN+U", "program": "dft", "energy_above_hull_meV_per_atom": 49}, "notes_on_the_results": {"notes": ["By their coarse meshes of k-points, the list's energies can be several meV off.", "The magnetic order is undecided, since the lowest states are too close to rank with confidence. One of them has opposed spins and no net moment, and the values are for another. The pairs that O bridges at over 140° are Np–O–Np at 3.97 Å (141°).", "This is the lowest state found from 11 collinear starts. The list's distances and energies, per Np, are from rougher runs with fewer k-points, on the structure relaxed from parallel spins. With the full k-points, and relaxed only where that promised a gain, the best other state lies 0.3 meV per Np higher. In the rougher runs, an opposed order at +2.2 meV per Np has a gap in r²SCAN+U that is 0.35 eV wider than parallel spins'. The list leaves out further states, from +2.2 up.", "The electrons with a U may settle in several states, and this is the lowest that a search found in this cell."]}}